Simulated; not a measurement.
{"formula": "Cu2CdSiS4", "space_group": "Pmn2_1", "property": "vacancy", "of": {"defect": "Si vacancy", "ends_as": "Cu on Si's site beside a vacancy of Cu", "charge": 0}, "method": {"name": "r²SCAN supercell, relaxed in a fixed cell", "program": "dft", "known_error": "In 25 pure metals the vacancy's energy was 0.3 eV from the measured one on average and up to 1.1 eV off, and five vacancies other than O's in compounds with a gap were 0.2 to 1.1 eV too low; no alloy or metallic compound was checked, and of magnetic compounds only two oxides, whose O vacancies were 0.3 and 0.9 eV too high."}, "notes": ["It is in a supercell of 64 atoms that repeats every 11.8 Å.", "In the compound the chemical potential of Si is at most its element's, and wherever it is lower, the vacancy costs less by as much.", "Only the neutral defect was calculated, though in a crystal with a gap a charged one may cost less.", "The remaining notes are on the crystal's structure and ground state.", "r²SCAN puts Cu's and Ag's filled d levels too high, so such a compound's gap is typically 0.6 to 1.1 eV too narrow, and can close."], "caution": "Some of these results are doubtful; see the notes after them.", "values": {"formation_energy_with_its_atom_put_in_its_element_eV": 3.38, "the_same_with_no_atom_moved_eV": 5.09, "element_as": "Si (space group Fd-3m)", "change_of_net_moment_muB": null}, "structure": {"cell": {"a": 7.611, "b": 6.44, "c": 6.239}, "sites": [["Cu", "4b", 0.2484, 0.1752, 0], ["Cd", "2a", 0, 0.3468, 0.4969], ["Si", "2a", 0, 0.6809, 0.9934], ["S", "2a", 0, 0.359, 0.9042], ["S", "2a", 0, 0.7086, 0.3361], ["S", "4b", 0.2238, 0.8405, 0.8653]], "relaxed_in": "r²SCAN", "starting_structure": "a calculated one from the Materials Project"}, "ground_state": {"method": "r²SCAN", "program": "dft", "energy_above_hull_meV_per_atom": 0, "magnetic_order": "none"}, "notes_on_the_results": {"notes": ["Relaxing moves the nearest atoms: 4 S by 0.04 to 0.16 Å outwards. One Cu atom moves into the empty site and leaves its own, so the defect is an antisite beside a vacancy of Cu. The distances that shorten by 0.4 Å or more, to under 3.6 Å, are 1 Cu–S from 4.12 to 2.22 Å, 1 Cu–S from 5.62 to 2.24 Å and 1 Cu–S from 4.27 to 2.25 Å.", "It has a moment of 1.11 μB. This cell's electrons don't divide between the spins in whole numbers, as a lone defect's would, so its moment is unsure. The crystal's gap in r²SCAN is 1.44 eV, and the vacancy leaves 4.0 empty states about 0.1 eV above the valence band.", "A learned potential (PET-OMat) gave DFT its first guess. It also pushed the atoms around this vacancy to look for other minima, and the lowest that it reached in that way led DFT to a higher form. Six further starting structures for DFT had a new bond or two between the vacancy's anions. Those gave no clearly lower form. The potential also relaxed nearby atoms of other elements into the empty site. Only its lowest result was a further starting structure for DFT, with one Cu moved in from 3.7 Å away. That led to the lowest form. No run began with a new bond between the anions around the site that the Cu left, which might lower the form with the moved Cu. A form with the site still empty could persist behind a barrier, which wasn't calculated. Such a search can miss a still lower form. Also relaxed: the same site from its first guess, 1.16 eV higher (its largest move is Cd's 0.22 Å); the same site from a pushed guess, 1.49 eV higher (its largest move is S's 0.82 Å and its shortest new contact is S–S at 2.17 Å); the same site from a starting structure with bonded anions, 1.59 eV higher (its largest move is S's 1.00 Å and its shortest new contact is S–S at 2.21 Å); the same site from a starting structure with bonded anions, 2.10 eV higher. Part of that comparison is only on the relaxation's coarser k-points."]}, "run_times": {"this_property": ["The learned potential PET-OMat, relaxations of a supercell with a vacancy (63 atoms, 1 defect position): 26 s on 16 vCPUs (Intel Xeon).", "r²SCAN relaxation in a fixed cell, 16 runs (63 atoms, 8 k-points): from 37 s (5 steps) to 2.3 min (spin-polarised, 5 steps) on 16 vCPUs, summing to 20 min.", "r²SCAN relaxation in a fixed cell, 2 runs (8 k-points, 5 steps): 3.3 min (63 atoms) and 6.1 min (64 atoms) on 4 vCPUs (Intel Xeon).", "r²SCAN single point, 33 runs (63 atoms, spin-polarised): from 34 s to 3.0 min (both of those: 8 k-points) on 16 vCPUs, summing to 40 min.", "r²SCAN single point, 7 runs: from 10 s (16 atoms, 32 k-points) to 12 min (63 atoms, 8 k-points, spin-polarised) on 4 vCPUs, summing to 32 min.", "Together these used 19 vCPU-hours.", "Its runs, timed or not, include those on the perfect crystal, but not any shared ones behind its element's energy.", "Besides those, the learned potential PET-OMat, relaxations with an atom of another element moved into the empty site: 3 min on 16 vCPUs (Intel Xeon), for 64 vacancies at once."]}}